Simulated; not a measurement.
{"formula": "NbC", "space_group": "Fm-3m", "property": "the elastic constants, and the bulk, shear and Young's moduli", "method": {"name": "small strains, starting from the crystal as relaxed in MS2", "program": "VASP 6.6.1", "run_in": "MS2", "as_run": ["VASP strained the relaxed crystal, in MS2."], "in_general": "The cell is strained slightly along each independent direction, its atoms are relaxed, and the elastic constants are read from the stresses, in the ground state's own method and magnetic order. The moduli are Hill's means for a dense polycrystal at 0 K. They say how a perfect crystal gives at first, and nothing of when it yields or breaks. Our DFT code, VASP or ABINIT gives the forces and stresses, and our own scripts fit the constants to them. Outside our DFT code they also relax the atoms, and they correct VASP's stress for its cutoff."}, "notes": ["VASP strained the relaxed crystal, in MS2."], "values": {"bulk_modulus_in_GPa": 318, "shear_modulus_in_GPa": 219, "Young's_modulus_in_GPa": 534}, "structure": {"cell": {"a": 4.467}, "sites": [["Nb", "4a", 0, 0, 0], ["C", "4b", 0.5, 0.5, 0.5]], "relaxed_in": "MS2", "starting_structure": "a measured one from the Crystallography Open Database"}, "notes_on_the_results": {"notes": ["Elastic constants in GPa (atoms relaxed under strains of about 2%): C₁₁ = 711, C₁₂ = 121, C₄₄ = 179.", "A polycrystal, by Hill's mean: bulk modulus 318 GPa, shear modulus 219 GPa, Young's modulus 534 GPa, Poisson's ratio 0.22."]}, "run_times": {"this_calculation": ["The learned potential PET-OMat, finite-difference Hessian to precondition DFT's relaxation, 2 runs (2 atoms): 1 s each on 4 vCPUs (AMD EPYC).", "VASP, MS2 relaxation in a fixed cell for the elastic constants, 2 runs (2 atoms, 26×26×26 k-mesh, 1 step): 2.9 to 3.6 min each on 16 vCPUs (AMD EPYC).", "Together these used 1.7 vCPU-hours."]}}